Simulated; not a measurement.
{"title": "A matched pair for the selective deposition of Ru: Ru(tmm)(CO)₃, with IiPr as the inhibitor, on Ru(0001) and on SiO₂", "precursor": "Ru(tmm)(CO)₃ [tricarbonyl(trimethylenemethane)ruthenium]", "inhibitor": "IiPr [1,3-diisopropylimidazol-2-ylidene]", "series": ["Selective deposition: Ru(tmm)(CO)₃ [tricarbonyl(trimethylenemethane)ruthenium], after each inhibitor, on two surfaces. The first is bare Ru(0001), and the second is amorphous SiO₂ with 4.1 OH per nm²"], "method": "Plane-wave PAW DFT, on periodic slabs. Learned potentials quenched any glass and proposed the poses and paths, and r²SCAN+rVV10 refined the lowest, so it gives the structures, bond lengths and charges. The other functionals' energies are single points on those structures, with hybrids only where the slab has a gap. A lower pose or path may exist, and only a few sorts of first reaction were searched. On a layer those were up to three sorts at what is left of the surface, and one attack on the inhibitor.", "known_errors": "Such calculations failed our test of whether they predict a measured selectivity. A kinetic rule, which we fixed beforehand, turned their energies into a call of growth on one surface, on the other, or with no selectivity. It was right for 22 of 50 published cases (44%), where always saying “no selectivity” is right for 25. Of the 25 selective cases it got 6 and had 3 backwards, and it called 9 of the other 25 selective. Where all the functionals agreed it was right for 19 of 38. On 24 further cases it got 11, as does that same guess. This tests the slabs, the energies and that rule together, and says nothing of any one energy's accuracy. The simpler comparisons of rates that are given here weren't tested themselves, and neither they nor the methods' agreement should be read as a forecast of whether or where a film grows. Each surface is one small, ideal patch, which is taken to stay as it is. A rate is that of the most reactive site that was found, however scarce, so a face with few such sites can seem as reactive as one with many. Steps, grain boundaries, dirt, later reactions, the precursor's decomposition in the gas and the growth of nuclei are left out, so a ratio of first steps' rates isn't a film's selectivity. This method's transition states missed our check against measurements: r²SCAN+rVV10 put 18 of 19, mostly of small molecules on silicon and metals, lower against the gas than experiments do, and was off by 0.38 eV on average (76% of their mean size, or 3.7 decades in a rate at 250 °C), and rev-vdW-DF2 by 0.30 eV (59%). A second check judged r²SCAN+rVV10's mean errors by pass marks that we fixed beforehand. Its measurements are mostly of small molecules, and its desorptions mostly of weakly bound ones, near 200 K. The 55 free-energy barriers to desorption from metals were 22% off, mostly too high, which passes, but is no better than guessing one value for all (rev-vdW-DF2 was 30% off, mostly too low, and misses). Without Au and Ag r²SCAN+rVV10's error is 32%, which would miss. The 31 on bare oxides and graphite were 18% off, which passes (rev-vdW-DF2 was 29% off, and misses). The 20 prefactors of desorption were 1.5 decades off, mostly too high, which only just passes, but is no better than guessing one value for all. The 16 free-energy barriers to a first reaction on metals were 26% off, mostly too low, which misses (rev-vdW-DF2 was 26% off, mostly too low, and misses). The 14 free-energy barriers to a layer's decomposition on metals were 51% off, mostly too high, which misses, and is no better than guessing one value for all (rev-vdW-DF2 was 50% off, and misses). The worst was four times too high, in a perfect layer that left its fragments no free site, and 3 more layers gave no value. The 10 chances that a precursor reacts at a collision were 4.2 decades off, too high in 8, which misses, and is no better than guessing one value for all (rev-vdW-DF2 was 4.0 decades off, too high in 8, and misses). About half of those references are our estimates from the dose that saturates a face, whereas the calculation is for its best site. The 12 chances that H₂ or CH₄ reacts at a collision with a metal were 1.6 decades off, too high in 12, which passes (rev-vdW-DF2 was 1.0 decades off, too high in 10, and passes). The 43 full layers' densities were 27% off, which misses. On metals the outcome was right for 42 of 43 molecules that react on heating, and 18 of 27 that leave whole, which misses. Another 5 of its slowest cases hadn't ended. No rate was checked for a precursor of Mo, Ru or Hf, on a native oxide, or for any precursor on a layer. The SiO₂ slab isn't in its lowest form. The values here count from the slab as it was prepared, unless they say otherwise.", "definitions": "Energies are electronic ones, in eV, with no zero-point term. A binding energy, a top and a reaction energy count from the surface and the molecule apart, and are negative where they lie lower. A reaction's top is its highest saddle, or what stands in for one, and its products may lie higher still. Its barrier is that top above the whole molecule's bound state, as it's given. No barrier was searched between that state and the gas or a path's start, so the desorption barrier is taken as the binding's size. A reaction's values are those of the site where its path was followed, and its product may lie lower at another. A table of the fastest reaction's rates takes each method's own fastest at each temperature. But on a layer each reaction's way in from the gas was followed too, and gives the top where it's the harder step. A star marks what is bound to the surface, and ·H a molecule or ligand that has taken up a hydrogen.", "rates": {"about": "Rates are by transition-state theory, from each named method's energies on r²SCAN+rVV10's structures, with a value for each temperature. The spread is the range of the methods' logarithms. rev-vdW-DF2 and optB88-vdW are close kin, so their agreement shows little. Gases are ideal, with their translation, rigid rotation, symmetry number and spin. Calculated vibrations are r²SCAN+rVV10's harmonic ones, of the whole molecule and of the surface's light atoms that it engages. A small imaginary one counts as real, and any under 50 cm⁻¹ is raised to that. Estimated vibrations come from a rule of ours, which turns a gas's rigid motions into soft vibrations and is fitted to calculated ones, so their prefactors are only typical ones. On 919 calculated states, most of them outside that fit, it misses the free energy's thermal part by 12% on average (about 13-fold in a rate at 280 °C), and by far more with bulky ligands, so it's shifted to match a like calculated state where there is one. For a bulky precursor that is bonded or reacting on an insulator's layer, that shift instead comes from fits of ours to how tightly its structure is held, made on about 4,000 calculated states. With each face left out in turn, they miss those states' thermal part by 5% on average (about threefold in a rate at 250 °C). They're less sure in the most crowded states, and at a top that is no saddle. On a conductor's layer the same fits are used, and are less sure, since they were made on insulators. They're corrected there by half of their mean miss on the clean face, for that precursor or else for others. Every site is taken to cover 0.2 nm², to match the calculated one, to ignore its neighbours and to trap each molecule that strikes it while it's empty. Desorption follows from that by detailed balance. “At once” marks a constant over kT/h, about 10¹³ s⁻¹, where this theory fails and no spread is given. A reaction's rate is how fast an unreacted site is converted for good, if that were its only reaction. A product can fall back until its by-product leaves, or until a further step uses it up, which is assumed to take a second. Only the time that a site spends unreacted is counted, so a rate can exceed that step's. A reaction with no barrier, whose product lies below the bound molecule, is taken straight from the gas, with no wait as that molecule, so its rate is an upper limit. An H atom that splits off an arriving molecule on a metal is assumed not to return. The rate includes the wait for a molecule, so it can't exceed the collisions, and methods that all reach that limit may still differ on the barrier. Tunnelling, other conformers and a weakly bound molecule's free gliding are left out, so the spread isn't the whole error. These are single steps on an ideal face, and not rates of growth.", "celsius": [150, 250, 350], "pressures_Pa": {"precursor": 10, "inhibitor": 100}}, "surfaces": {"Ru(0001)": {"is": "bare Ru(0001)", "work_function_eV": {"r²SCAN+rVV10": 5.15}}, "SiO₂": {"is": "amorphous SiO₂ with 4.1 OH per nm²", "note": "This is one patch of 1.5 nm² of one glass, whose sites differ from each other and from other patches'. It has strained small rings, and hollows about 5 Å deep.", "its_form_here": "These are the values of another form of the surface, 0.02 eV below the prepared one in r²SCAN+rVV10, to which it relaxed once a molecule was taken off.", "slab's_band_edges_from_the_vacuum_eV": {"r²SCAN+rVV10": {"highest_filled": -7.92, "lowest_empty": -1.73}, "HSE06-D3(BJ)": {"highest_filled": -8.86, "lowest_empty": -1.55}}}}, "precursor_on_the_clean_surfaces": {"Ru(0001)": {"cell": "1.01 nm², 64 atoms before the gas, 3×3 k-points and 540 eV", "doubts": ["Some of these results are doubtful; see the notes after them."], "whole_molecule": {"held_by": "10 bonds between its C and the face's Ru, 3 bonds between its Ru and the face's Ru and 1 bond between its O and the face's Ru", "shortest_distances_Å": {"its C to the face's Ru": 2.0, "its Ru to the face's Ru": 2.66, "its O to the face's Ru": 2.19}, "its_most_stretched_bond": "Ru–C, by 61%", "bader_charge_of_the_bound_molecule_e": -1.39, "binding_energy_eV": {"r²SCAN+rVV10": -4.17, "rev-vdW-DF2": -3.54, "optB88-vdW": -3.2, "spread": "0.97 eV (23%)"}, "vibrations": "calculated", "desorption": {"log10_prefactor_per_second_at_250_C": 18.9, "log10_rate_constant_per_second": {"r²SCAN+rVV10": [-32.3, -22.5, -15.8], "rev-vdW-DF2": [-24.7, -16.3, -10.7], "optB88-vdW": [-20.7, -13.1, -8.0], "spread": [11.6, 9.4, 7.8]}}}, "fastest_reaction_by_r²SCAN+rVV10_at_250_C": {"equation": "Ru(tmm)(CO)₃ → C₇H₅O₃Ru* + H*, by C–H scission", "doubts": ["Its top is the highest structure on the lowest way through all that DFT's search calculated, and may be no true saddle.", "Some of these results are doubtful; see the notes after them."], "sort": "scission of one of its C–H bonds", "lengths_at_its_top_Å": {"C–H, parting": 1.57}, "bader_charge_of_the_gas's_atoms_at_its_end_e": -1.74, "barrier_eV": {"r²SCAN+rVV10": 0.26, "rev-vdW-DF2": 0.26, "optB88-vdW": 0.31, "spread": "0.05 eV (19%)"}, "top_eV": {"r²SCAN+rVV10": -3.91, "rev-vdW-DF2": -3.27, "optB88-vdW": -2.89, "spread": "1.02 eV (26%)"}, "reaction_energy_eV": {"r²SCAN+rVV10": -4.55, "rev-vdW-DF2": -3.88, "optB88-vdW": -3.49, "spread": "1.06 eV (23%)"}, "vibrations": "calculated", "log10_prefactor_per_second_at_250_C": 13.1, "notes_on_the_results": {"doubts": ["An approximate top stands in for its transition state, so its rate is rough."]}}, "log10_rate_of_the_fastest_reaction_per_site_per_second": {"r²SCAN+rVV10": [4.2, 4.2, 4.1], "rev-vdW-DF2": [4.2, 4.2, 4.1], "optB88-vdW": [4.2, 4.2, 4.1], "spread": [0.0, 0.0, 0.0]}, "other_reactions": [{"equation": "Ru(tmm)(CO)₃ → Ru(tmm)(CO)₂* + CO*", "doubts": ["Some of these results are doubtful; see the notes after them."], "r²SCAN+rVV10": {"reaction_energy_eV": -4.26}, "notes_on_the_results": {"doubts": ["At 250 °C its product mostly falls back.", "Its top has no imaginary vibration among the atoms that were moved, so it's very flat, or needs more of the face to move.", "Its reaction energy is that of a lower form of the product, to which no way was calculated."]}}], "notes_on_the_results": {"doubts": ["The bound molecule has a bond far longer than in the gas (Ru–C, by 61%), so it's only loosely called whole. Its binding, and the barriers that count from it, are those of a molecule that has already opened or partly come apart."]}}, "SiO₂": {"cell": "1.45 nm², 101 atoms before the gas, 1×1 k-points and 540 eV", "whole_molecule": {"held_by": "1 hydrogen bond between its O and the face's H", "shortest_distances_Å": {"its O to the face's H": 2.04}, "bader_charge_of_the_bound_molecule_e": 0.04, "binding_energy_eV": {"r²SCAN+rVV10": -0.86, "rev-vdW-DF2": -0.73, "optB88-vdW": -1.06, "HSE06-D3(BJ)": -0.93, "ωB97M-V": -0.89, "spread": "0.33 eV (38%)"}, "vibrations": "calculated", "desorption": {"log10_prefactor_per_second_at_250_C": 17.6, "log10_rate_constant_per_second": {"r²SCAN+rVV10": [8.8, 10.5, 11.6], "rev-vdW-DF2": [10.3, 11.7, 12.7], "optB88-vdW": [6.3, 8.5, 9.9], "HSE06-D3(BJ)": [7.9, 9.8, 11.0], "ωB97M-V": [8.4, 10.2, 11.4], "spread": [4.0, 3.2, 2.8]}}}, "fastest_reaction_by_r²SCAN+rVV10_at_250_C": {"equation": "O–H* + Ru(tmm)(CO)₃ → O–Ru(CO)₃(tmm·H)*", "doubts": ["Some of these results are doubtful; see the notes after them."], "sort": "addition of the face's O–H to its tmm ligand and its Ru", "lengths_at_its_top_Å": {"O–H, parting": 1.51, "H–C, forming": 1.3, "Ru–O, forming": 3.41}, "bader_charge_of_the_gas's_atoms_at_its_end_e": 0.73, "barrier_eV": {"r²SCAN+rVV10": 1.03, "rev-vdW-DF2": 0.96, "optB88-vdW": 0.96, "HSE06-D3(BJ)": 1.05, "ωB97M-V": 1.02, "spread": "0.09 eV (9%)"}, "top_eV": {"r²SCAN+rVV10": 0.17, "rev-vdW-DF2": 0.24, "optB88-vdW": -0.1, "HSE06-D3(BJ)": 0.12, "ωB97M-V": 0.13, "spread": "0.34 eV (200%)"}, "reaction_energy_eV": {"r²SCAN+rVV10": -1.23, "rev-vdW-DF2": -1.05, "optB88-vdW": -1.39, "HSE06-D3(BJ)": -1.19, "ωB97M-V": -1.33, "spread": "0.34 eV (28%)"}, "vibrations": "calculated", "log10_prefactor_per_second_at_250_C": 12.0, "notes_on_the_results": {"doubts": ["By r²SCAN+rVV10 at 250 °C its product mostly falls back, so its rate rests on the assumed further step, and would be higher if that is quicker.", "Its reaction energy is that of a lower form of the product, to which no way was calculated."]}}, "log10_rate_of_the_fastest_reaction_per_site_per_second": {"r²SCAN+rVV10": [-3.8, -5.5], "rev-vdW-DF2": [-4.3, -5.5, -6.9], "optB88-vdW": [-0.3, -2.2, -4.2], "HSE06-D3(BJ)": [-2.8, -4.1, -5.8], "ωB97M-V": [-3.0, -3.0, -4.6]}, "other_reactions": [{"equation": "Ru(tmm)(CO)₃ → Ru(tmm)(CO)₂* + CO", "doubts": ["Some of these results are doubtful; see the notes after them."], "r²SCAN+rVV10": {"reaction_energy_with_the_by_product_in_the_gas_eV": 0.93}, "notes_on_the_results": {"doubts": ["Its saddle is very loose, or another motion's."]}}]}}, "inhibitor_on_the_clean_surfaces": {"Ru(0001)": {"cell": "1.01 nm², 64 atoms before the gas, 3×3 k-points and 510 eV", "doubts": ["Some of these results are doubtful; see the notes after them."], "whole_molecule": {"held_by": "2 bonds between its N and the face's Ru and 5 bonds between its C and the face's Ru", "shortest_distances_Å": {"its N to the face's Ru": 2.07, "its C to the face's Ru": 2.13}, "its_most_stretched_bond": "C–N, by 8%", "bader_charge_of_the_bound_molecule_e": -0.58, "binding_energy_eV": {"r²SCAN+rVV10": -3.28, "rev-vdW-DF2": -2.8, "optB88-vdW": -2.68, "spread": "0.60 eV (18%)"}, "vibrations": "calculated", "desorption": {"log10_prefactor_per_second_at_250_C": 19.9, "log10_rate_constant_per_second": {"r²SCAN+rVV10": [-19.7, -12.1, -7.0], "rev-vdW-DF2": [-14.0, -7.5, -3.1], "optB88-vdW": [-12.4, -2.0]}}}, "fastest_reaction_by_r²SCAN+rVV10_at_250_C": {"equation": "IiPr → C₉H₁₅N₂* + H*, by C–H scission", "doubts": ["Some of these results are doubtful; see the notes after them."], "sort": "scission of one of its C–H bonds", "lengths_at_its_top_Å": {"C–H, parting": 1.54}, "bader_charge_of_the_gas's_atoms_at_its_end_e": -1.13, "barrier_eV": {"r²SCAN+rVV10": 0.65, "rev-vdW-DF2": 0.63, "optB88-vdW": 0.74, "spread": "0.11 eV (17%)"}, "top_eV": {"r²SCAN+rVV10": -2.63, "rev-vdW-DF2": -2.17, "optB88-vdW": -1.94, "spread": "0.69 eV (26%)"}, "reaction_energy_eV": {"r²SCAN+rVV10": -3.47, "rev-vdW-DF2": -2.94, "optB88-vdW": -2.66, "spread": "0.81 eV (23%)"}, "vibrations": "calculated", "log10_prefactor_per_second_at_250_C": 13.2, "notes_on_the_results": {"doubts": ["By r²SCAN+rVV10 at 250 °C its H could return within a second, so its rate holds only if that H is carried off.", "On its path the molecule comes near its periodic image, so the values include that contact.", "Its reaction energy is that of a lower form of the product, to which no way was calculated."]}}, "log10_rate_of_the_fastest_reaction_per_site_per_second": {"r²SCAN+rVV10": [5.3, 5.3, 5.2], "rev-vdW-DF2": [5.3, 5.3, 5.2], "optB88-vdW": [5.2, 5.3, 5.2], "spread": [0.1, 0.0, 0.0]}, "notes_on_the_results": {"doubts": ["The bound molecule comes within 2.9 Å of its periodic image, so its energy includes that contact."]}}, "SiO₂": {"cell": "1.45 nm², 101 atoms before the gas, 1×1 k-points and 540 eV", "whole_molecule": {"held_by": "1 bond between its C and the face's Si", "shortest_distances_Å": {"its C to the face's Si": 1.94}, "bader_charge_of_the_bound_molecule_e": 0.11, "binding_energy_eV": {"r²SCAN+rVV10": -1.64, "rev-vdW-DF2": -1.61, "optB88-vdW": -1.89, "HSE06-D3(BJ)": -1.73, "ωB97M-V": -1.66, "spread": "0.28 eV (17%)"}, "vibrations": "calculated", "desorption": {"log10_prefactor_per_second_at_250_C": 18.3, "log10_rate_constant_per_second": {"r²SCAN+rVV10": [0.4, 3.9], "rev-vdW-DF2": [0.9, 4.2, 6.5], "optB88-vdW": [-2.5, 1.5, 4.2], "HSE06-D3(BJ)": [-0.5, 3.1, 5.5], "ωB97M-V": [0.3, 3.8, 6.1]}}}, "fastest_reaction_by_r²SCAN+rVV10_at_250_C": {"equation": "O–H* + IiPr → O* and (IiPr·H)*", "doubts": ["Some of these results are doubtful; see the notes after them."], "sort": "protonation of its carbene by the face's O–H", "bader_charge_of_the_gas's_atoms_at_its_end_e": 0.7, "reaction_energy_eV": {"r²SCAN+rVV10": -2.43, "rev-vdW-DF2": -2.38, "optB88-vdW": -2.75, "HSE06-D3(BJ)": -2.48, "ωB97M-V": -2.36, "spread": "0.39 eV (16%)"}, "vibrations": "calculated", "notes_on_the_results": {"doubts": ["No barrier was found on the path to its product, so its rate is an upper limit."]}}, "log10_rate_of_the_fastest_reaction_per_site_per_second": {"r²SCAN+rVV10": [5.3, 5.3, 4.6], "rev-vdW-DF2": [5.3, 5.3, 4.3], "optB88-vdW": [5.3, 5.3, 5.2], "HSE06-D3(BJ)": [5.3, 5.3, 4.9], "ωB97M-V": [5.3, 5.3, 4.1], "spread": [0.0, 0.0, 1.1]}}}, "inhibitor_layers": {"Ru(0001)": {"form": "a layer of C₉H₁₅N₂ from IiPr, held by N–Ru and C–Ru bonds (IiPr → C₉H₁₅N₂* + ½ H₂)", "doubts": ["Some of these results are doubtful; see the notes after them."], "molecules_in_the_cell": 3, "molecules_per_nm2": 1.9, "height_Å": 5.0, "bonds_to_the_face": {"N–Ru": {"for_each_molecule": 2.0, "mean_Å": 2.21}, "C–Ru": {"for_each_molecule": 4.3, "mean_Å": 2.23}}, "share_of_the_face_hidden_from_above": 0.93, "widest_opening_from_above_Å": 1.7, "widest_opening_with_one_missing_Å": 6.1, "energy_of_adding_the_first_eV": {"r²SCAN+rVV10": -2.81, "rev-vdW-DF2": -2.4, "optB88-vdW": -2.32, "spread": "0.49 eV (17%)"}, "notes_on_the_results": {"doubts": ["The program warned of the cell with 4 molecules (density in vacuum)."]}}, "SiO₂": {"form": "a layer of C₉H₁₇N₂ from IiPr, in place of some of the face's H (IiPr + H* → C₉H₁₇N₂*)", "doubts": ["Some of these results are doubtful; see the notes after them."], "molecules_in_the_cell": 1, "molecules_per_nm2": 0.7, "height_Å": 3.5, "share_of_the_face_hidden_from_above": 0.36, "widest_opening_from_above_Å": 8.3, "face's_protons_left_in_the_cell": {"O–H": 5}, "energy_of_adding_the_first_eV": {"r²SCAN+rVV10": -2.48, "rev-vdW-DF2": -2.45, "optB88-vdW": -2.82, "HSE06-D3(BJ)": -2.54, "ωB97M-V": -2.44, "spread": "0.38 eV (15%)"}, "notes_on_the_results": {"doubts": ["The layer that we call full hides 36% of the face, not counting the face's own groups, and has an opening 8.3 Å wide. One more molecule can be added, and only our criterion on its energy stops the layer there."]}}}, "precursor_on_a_full_layer": {"Ru(0001)": {"cell": "1.57 nm², with 178 atoms in the slab and its layer, 2×2 k-points and a cutoff of 540 eV", "not_searched": ["No attack on the inhibitor was searched, since none of the usual sorts suits it and this precursor."], "whole_molecule": {"held_by": "no bond or hydrogen bond, going by distances", "shortest_distances_Å": {"its C to an inhibitor's H": 2.78}, "height_of_its_Ru_above_the_undisturbed_layer's_highest_heavy_atom_Å": 2.6, "bader_charge_of_the_bound_molecule_e": -0.03, "binding_energy_eV": {"r²SCAN+rVV10": -0.48, "rev-vdW-DF2": -0.38, "optB88-vdW": -0.59, "spread": "0.21 eV (44%)"}, "vibrations": "estimated", "desorption": {"log10_rate_constant_per_second": {"r²SCAN+rVV10": ["at once", "at once", "at once"], "rev-vdW-DF2": ["at once", "at once", "at once"], "optB88-vdW": [11.9, 13.0, "at once"]}}}, "fastest_reaction_by_r²SCAN+rVV10_at_250_C": {"equation": "Ru(tmm)(CO)₃ → C₇H₅O₃Ru* + H*, by C–H scission", "doubts": ["Some of these results are doubtful; see the notes after them."], "sort": "scission of one of its C–H bonds", "lengths_at_its_top_Å": {"C–H, parting": 1.55}, "vibrations": "estimated", "log10_prefactor_per_second_at_250_C": 11.1, "notes_on_the_results": {"doubts": ["By r²SCAN+rVV10 at 250 °C its H could return within a second, so its rate holds only if that H is carried off.", "The search took the layer to a lower form. Relaxed alone in r²SCAN+rVV10, it lies 0.09 eV lower for the reaction's top and 0.09 eV lower for the products on the surface, and those energies count from it. No barrier to the layer's change was calculated."]}}}, "SiO₂": {"note": "These take the layer as given, though r²SCAN+rVV10 doesn't show it to stay at 350 °C.", "cell": "1.45 nm², with 128 atoms in the slab and its layer, 1×1 k-points and a cutoff of 540 eV", "not_searched": ["The products of an attack at a lone pair of the inhibitor's N didn't keep their bonds as DFT relaxed them."], "whole_molecule": {"held_by": "no bond or hydrogen bond, going by distances", "shortest_distances_Å": {"its O to the face's H": 2.38}, "height_of_its_Ru_above_the_undisturbed_layer's_highest_heavy_atom_Å": 0.3, "bader_charge_of_the_bound_molecule_e": 0.0, "binding_energy_eV": {"r²SCAN+rVV10": -0.68, "rev-vdW-DF2": -0.6, "optB88-vdW": -0.88, "HSE06-D3(BJ)": -0.7, "ωB97M-V": -0.71, "spread": "0.28 eV (41%)"}, "vibrations": "estimated", "desorption": {"log10_prefactor_per_second_at_250_C": 17.6, "log10_rate_constant_per_second": {"r²SCAN+rVV10": [10.8, 12.1, 13.0], "rev-vdW-DF2": [11.7, 12.8, "at once"], "optB88-vdW": [8.4, 10.2, 11.4], "HSE06-D3(BJ)": [10.5, 11.9, 12.8], "ωB97M-V": [10.4, 11.8, 12.7], "spread": [3.3, 2.6, null]}}}, "fastest_reaction_by_r²SCAN+rVV10_at_250_C": {"equation": "O–H* + Ru(tmm)(CO)₃ → O–Ru(CO)₃(tmm·H)*", "doubts": ["Some of these results are doubtful; see the notes after them."], "sort": "addition of the face's O–H to its tmm ligand and its Ru", "lengths_at_its_top_Å": {"O–H, parting": 0.99, "H–C, forming": 1.89, "Ru–O, forming": 2.77}, "vibrations": "calculated and estimated", "log10_prefactor_per_second_at_250_C": 12.7, "notes_on_the_results": {"doubts": ["By r²SCAN+rVV10 at 250 °C its product mostly falls back, so its rate rests on the assumed further step, and would be higher if that is quicker."]}}, "other_reactions": [{"equation": "Ru(tmm)(CO)₃ → Ru(tmm)(CO)₂* + CO", "doubts": ["Some of these results are doubtful; see the notes after them."], "r²SCAN+rVV10": {"reaction_energy_with_the_by_product_in_the_gas_eV": 0.5}, "notes_on_the_results": {"doubts": ["Its saddle wasn't followed down to the reactants and the products."]}}]}}, "precursor_on_a_layer_with_one_molecule_missing": {"Ru(0001)": {"cell": "1.57 nm², with 152 atoms in the slab and its layer, 2×2 k-points and a cutoff of 540 eV", "not_searched": ["No attack on the inhibitor was searched, since none of the usual sorts suits it and this precursor."], "whole_molecule": {"held_by": "bonding of its C to the face's Ru, bonding of its Ru to the face's Ru and bonding of its O to the face's Ru", "shortest_distances_Å": {"its C to the face's Ru": 1.98}, "height_of_its_Ru_above_the_undisturbed_layer's_highest_heavy_atom_Å": -1.8, "bader_charge_of_the_bound_molecule_e": -1.65, "binding_energy_eV": {"r²SCAN+rVV10": -3.98, "rev-vdW-DF2": -3.35, "optB88-vdW": -3.16, "spread": "0.82 eV (21%)"}, "vibrations": "estimated", "desorption": {"log10_prefactor_per_second_at_250_C": 19.5, "log10_rate_constant_per_second": {"r²SCAN+rVV10": [-27.7, -18.6, -12.5], "rev-vdW-DF2": [-20.1, -12.5, -7.4], "optB88-vdW": [-17.9, -10.7, -5.9], "spread": [9.8, 7.9, 6.6]}}}, "fastest_reaction_by_r²SCAN+rVV10_at_250_C": {"equation": "Ru(tmm)(CO)₃ → its products* (Ru–C parted)", "doubts": ["Some of these results are doubtful; see the notes after them."], "sort": "the reaction of a pose as DFT relaxed it", "reaction_energy_eV": {"r²SCAN+rVV10": -4.19, "rev-vdW-DF2": -3.55, "optB88-vdW": -3.47, "spread": "0.72 eV (17%)"}, "vibrations": "estimated", "notes_on_the_results": {"doubts": ["No barrier was found on the path to its product, so its rate is an upper limit.", "That nothing hinders its way from the gas is the learned potential's finding alone."]}}, "log10_rate_of_the_fastest_reaction_per_site_per_second": {"r²SCAN+rVV10": [4.2, 4.2, 4.1], "rev-vdW-DF2": [4.2, 4.2, 4.1], "optB88-vdW": [4.2, 4.2, 4.1], "spread": [0.0, 0.0, 0.0]}, "other_reactions": [{"equation": "Ru(tmm)(CO)₃ → Ru(tmm)(CO)₂* + CO*", "r²SCAN+rVV10": {"reaction_energy_eV": -4.2}, "notes_on_the_results": {"doubts": ["At 250 °C its product mostly falls back.", "Its own way in had a hump, which isn't counted, since in the learned potential another pose gets to the face more easily. No path between the two was searched."]}}, {"equation": "Ru(tmm)(CO)₃ → C₇H₅O₃Ru* + H*, by C–H scission, where the product has changes beyond this equation (1 CO parted from the Ru)", "doubts": ["Some of these results are doubtful; see the notes after them."], "r²SCAN+rVV10": {"top_eV": -3.83, "reaction_energy_eV": -4.61}, "notes_on_the_results": {"doubts": ["Other bonds changed too, or an inhibitor was pushed up, and the energies include that."]}}]}, "SiO₂": "The cell holds one molecule, so this is the clean surface."}, "comparison": {"about": "These are calculated steps on ideal slabs, and no forecast of whether or where a film grows, even where the methods agree. A rule that we built on such steps called 22 of 50 published cases of selective deposition rightly (44%), where always saying “no selectivity” gets 25. What follows comes from the same states as the rates above. The precursor's uptake is how often an empty site gains it for at least a second. Where the bound molecule stays that long, every collision is assumed to count, less any that a calculated saddle before that state turns back. Otherwise it's the collisions times the chance of its likeliest reaction that leaves its central atom there. It has a range where a product can fall back or carry that atom off, or where the whole molecule, if it ignored its neighbours, would fill most sites but leaves within a second, as the further step that uses that state up takes a second or no time. Where r²SCAN+rVV10 has a by-product leave within that second, its calculated exit is the further step, and gives no range. By our own criterion the inhibitor stays where a lone molecule takes the layer's form within 100 s at 100 Pa, and then can't return to the gas within a second. A form that loses an H to a metal, or an acidic one to a bare metallic nitride's N or a metal's adsorbed O (whose hop to the metal is assumed), stays instead unless it's over 0.2 eV uphill in free energy, with that H adsorbed or gone as H₂ at 0.1 Pa, and always where we lack the H's energy. The layer is then taken to be complete, unless heat removes one of its molecules, or takes one over the top of a scission on a metal (other than a β hydrogen's), within a second, which may only thin it, and the precursor then has no rate. Nor has it where a form that wouldn't last crosses such a top, or loses one of two fragments other than H, sooner than it returns to the gas. Otherwise, where no form stays the surface is taken to be clean, though a few molecules may still break there, and where only another form does, whose layer wasn't calculated, the precursor has no rate. A layer is full by our own cut-off on what a further molecule gains, and a missing molecule's site is as it was before the inhibitor came. Further bonds, cross-links and reactions of a molecule's leftover ligands are left out, and only a few sorts of loss were searched. A form that has given off a by-product is assumed not to return, though on a hydroxylated oxide it might, by taking a neighbouring OH's proton.", "the_inhibitor's_fate": {"Ru(0001)": {"note": "These leave out its decomposition, which has no calculated rate.", "r²SCAN+rVV10": ["stays unless it decomposes", "stays unless it decomposes", "stays unless it decomposes"], "rev-vdW-DF2": ["stays unless it decomposes", "stays unless it decomposes", "stays unless it decomposes"], "optB88-vdW": ["stays unless it decomposes", "stays unless it decomposes", "stays unless it decomposes"]}, "SiO₂": {"note": "These leave out its decomposition, which has no calculated rate.", "r²SCAN+rVV10": ["stays", "stays", "doesn't stay"], "rev-vdW-DF2": ["stays", "stays", "doesn't stay"], "optB88-vdW": ["stays", "stays", "stays"], "HSE06-D3(BJ)": ["stays", "stays", "has no known fate (its layer's energies and a lone molecule's disagree)"], "ωB97M-V": ["stays", "stays", "doesn't stay"]}}, "log10_of_the_precursor's_uptake_on_Ru(0001)_over_that_on_SiO₂": {"without the inhibitor": {"r²SCAN+rVV10": [7.6, "7.0 to 9.6"], "rev-vdW-DF2": [8.5, "7.9 to 9.6", "7.5 to 11.0"], "optB88-vdW": [4.5, "4.7 to 6.4", "4.8 to 8.3"]}}, "at_250_C": {"the inhibitor": "By r²SCAN+rVV10, on Ru(0001) the inhibitor stays unless it decomposes, and on SiO₂ it stays. On Ru(0001) no rate is given for the layer's loss by heat or H₂. On SiO₂ one more molecule would still lower the free energy, by about 0.2 eV, so a real layer may be denser, and may block better. On SiO₂ the layer that we call full hides only 36% of the face, not counting any groups of the face's own. On SiO₂ no rate is given for the layer's loss by heat or H₂. The film's own surface is like Ru(0001), so in this model further doses of the inhibitor would fare on the film as they do there.", "without the inhibitor": "By r²SCAN+rVV10, on Ru(0001) the precursor binds by 4.2 eV and stays, and is assumed to be taken up at every collision, which is an upper limit, as any barrier on its way in is left out. On Ru(0001) its bound state already has a bond far longer than in the gas, and so is partly reacted. On SiO₂ the precursor is taken up by reacting (O–H* + Ru(tmm)(CO)₃ → O–Ru(CO)₃(tmm·H)*), at about 10^-4 s⁻¹. Its calculated uptake is at least tenfold faster on Ru(0001) by all 3 methods."}}, "run_times": {"about": "Measured hours of all the calculations that this pair draws on, most of which other records share. A card is a GPU.", "programs": ["dft", "dft", "PET-MAD-S 1.6.0", "simple-dftd3 1.7"], "r²SCAN+rVV10": {"core_hours": 1142.82}, "rev-vdW-DF2": {"core_hours": 150.22}, "optB88-vdW": {"core_hours": 189.24}, "HSE06-D3(BJ)": {"core_hours": 33.48, "card_hours": 0.06}, "ωB97M-V": {"core_hours": 151.13, "card_hours": 0.13}, "searches, and other runs": {"core_hours": 385.05, "card_hours": 0.22}}}